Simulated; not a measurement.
{"formula": "AlICl6", "space_group": "P2_1", "property": "orbital make-up of the electronic states", "method": {"name": "r²SCAN+rVV10, with Löwdin's projections of the states", "program": "our DFT code", "known_error": "In our tests on 61 crystals, our DFT code and VASP agreed within 0.05 eV on a centre and 1 point on a share nine times in ten, but another choice of orbitals often changes a share by 10 to 60% of itself, and typically moves a centre by 0.1 eV, or by 0.3 for an early metal's d and 0.7 for a metal's p."}, "notes": ["Our DFT code projects the states on free atoms' orbitals, made orthogonal by Löwdin's method, and our own script averages over energy, so counts and shares are approximate.", "A shell's centre is the mean energy of the middle 80% of its filled states, over all its element's atoms, and its marks are the means around their 10% and 90% points. Its count includes its share of the bonds, so a formally empty shell has one too.", "Energies are from the valence-band top, and states are counted down to −17 eV. A shell may have gaps between its marks, so its centre is a mean and needn't be a level. Weight in a distant band can pull a mark far out, and the centre too.", "The shares of the highest filled and the lowest empty state are means over any states that are degenerate with them. Those within 0.3 eV can differ, since a flatter band nearby can outweigh that state.", "The rest of the states lies in shells that aren't named, such as most elements' outer s, or in no orbital, as between the atoms.", "These states are calculated without spin–orbit coupling, which would split I 5p.", "The remaining notes are on the crystal's structure and ground state.", "The gap of a halide in r²SCAN+rVV10 is typically 25 to 35% too narrow, by our tests.", "With spin–orbit coupling a gap in r²SCAN+rVV10 is usually too narrow, so it needn't be nearer the real one than the gap without."], "structure": {"cell": {"a": 6.051, "b": 10.849, "c": 6.981, "beta": 97.87}, "sites": [["Al", "2a", 0.0866, 0, 0.0214], ["I", "2a", 0.4856, 0.3423, 0.3063], ["Cl", "2a", 0.1887, 0.1272, 0.8223], ["Cl", "2a", 0.1932, 0.8138, 0.952], ["Cl", "2a", 0.1998, 0.0399, 0.3149], ["Cl", "2a", 0.2004, 0.3868, 0.4917], ["Cl", "2a", 0.2779, 0.4924, 0.0007], ["Cl", "2a", 0.3052, 0.7139, 0.468]], "relaxed_in": "r²SCAN+rVV10", "starting_structure": "a measured one from the Crystallography Open Database"}, "values": {"filled_shells": {"Al 3p": {"electrons_per_atom": 1.5, "centre_eV": null, "lower_mark_eV": null, "upper_mark_eV": -2.1}, "I 5p": {"electrons_per_atom": 3.9, "centre_eV": null, "lower_mark_eV": null, "upper_mark_eV": -0.2}, "Cl 3p": {"electrons_per_atom": 5.4, "centre_eV": -2.04, "lower_mark_eV": -4.5, "upper_mark_eV": -0.8}}, "shares_within_0.3_eV_of_the_valence_band_top_percent": {"Cl 3p": 56, "I 5p": 43, "the rest": 1}, "shares_within_0.3_eV_of_the_conduction_band_bottom_percent": {"I 5p": 48, "Cl 3p": 45, "Al 3p": 1, "the rest": 7}, "shares_of_the_highest_filled_state_percent": {"Cl 3p": 59, "I 5p": 40, "the rest": 1}, "shares_of_the_lowest_empty_state_percent": {"I 5p": 50, "Cl 3p": 42, "Al 3p": 1, "the rest": 7}}, "ground_state": {"method": "r²SCAN+rVV10", "program": "our DFT code", "energy_above_hull_meV_per_atom": 9, "magnetic_order": "none"}, "notes_on_the_results": {"notes": ["Part of Al 3p lies far down, among the s bands, which pull its lower mark down to −14.8 eV, and can pull its centre too, which comes out at −7.87 eV, so neither is given as a value.", "Part of I 5p lies far down, among the s bands, which pull its lower mark down to −8.8 eV, and can pull its centre too, which comes out at −3.66 eV, so neither is given as a value."]}, "run_times": {"this_property": ["Our DFT code, r²SCAN+rVV10 single point with density of states (16 atoms, 60 k-points, 400-point k-mesh for the density of states): 64 s on 16 vCPUs (AMD EPYC)."]}}